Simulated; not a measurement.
{"formula": "Hg4OF6", "space_group": "P6_3mc", "property": "band gap", "method": {"name": "HSE06, without phonons or spin–orbit coupling, but for the values that name the coupling", "program": "dft", "known_error": "In our tests on 150 semiconductors to which it gave 1 to 4 eV, HSE06 missed the measured gap by 0.3 eV on average, and was up to about 1 eV too narrow in ionic ones."}, "notes": ["The change that spin–orbit coupling makes to the gap is from HSE06 made self-consistent with it.", "In our tests on 16 gaps under 4 eV, HSE06 with the coupling was 0.2 eV narrower than measured on average, and it can be 1 eV narrower in an ionic crystal."], "structure": {"cell": {"a": 7.768, "c": 6.041}, "sites": [["Hg", "2b", "1/3", "2/3", 0], ["Hg", "6c", 0.1823, 0.8177, 0.474], ["O", "2b", "1/3", "2/3", 0.349], ["F", "6c", 0.1269, 0.8731, 0.0764], ["F", "6c", 0.4613, 0.5387, 0.7495]], "relaxed_in": "r²SCAN", "starting_structure": "a measured one from the Crystallography Open Database"}, "values": {"band_gap_eV": 1.79, "gap_type": "direct", "valence_top_at": "Γ", "conduction_bottom_at": "Γ", "least_direct_gap_eV": 1.79, "band_gap_with_spin_orbit_eV": 1.65, "least_direct_gap_with_spin_orbit_eV": 1.65}, "ground_state": {"method": "r²SCAN", "program": "dft", "energy_above_hull_meV_per_atom": 0, "band_gap_eV": 0.66, "band_gap_with_spin_orbit_eV": 0.51, "magnetic_order": "none"}, "run_times": {"this_property": ["HSE06 single point with band energies (22 atoms, 80 k-points, bands at 4 k-points): 2.4 min on 16 vCPUs (AMD EPYC).", "HSE06 single point (22 atoms, 3×3×3 k-mesh): 27 s on 16 vCPUs (AMD EPYC).", "HSE06+SOC single point (22 atoms, 3×3×3 k-mesh): 2.0 min on 32 vCPUs (AMD EPYC).", "Together these used 1.8 vCPU-hours."]}}